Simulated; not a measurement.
{"formula": "ZnGa2Se2S2", "space_group": "P1", "property": "Raman spectrum", "method": {"name": "harmonic modes at Γ, from force constants, Born charges and Raman tensors by perturbation theory in r²SCAN, with Placzek's formula for a powder's areas at 532 nm and 300 K, off resonance", "program": "The DFT code, with our own scripts for the modes, their symmetries and their areas", "known_error": "In our tests on 40 insulators, half of 110 measured Raman lines were met within 1.4%, and nine in ten within 7%; the line of largest area was the one that is measured strongest in 8 of 10 crystals (whose spectra we took from memory), and no efficiency was set against a measured one."}, "notes": ["Strongest means of largest area. Widths aren't calculated, and a narrow line may stand taller.", "Only a few kinds of bond are examined in naming a mode's motion, so it may also stretch others.", "Stability away from Γ wasn't calculated.", "The remaining notes are on the crystal's structure and ground state.", "The gap in r²SCAN is typically 20 to 30% too narrow, by our tests."], "caution": "Some of these results are doubtful; see the notes after them.", "values": {"lines_allowed_by_symmetry": 18, "strongest_line_cm-1": 178, "strongest_line_percent_of_area": 43, "strongest_line_efficiency_1e-9_per_cm_per_sr": 1300, "total_efficiency_1e-9_per_cm_per_sr": 3000, "lines": [{"frequency_cm-1": 92, "symmetry": "A", "area_percent_of_strongest": 7, "kinetic_energy_and_motion": "Se 42%, Zn 28%, Ga 21%"}, {"frequency_cm-1": 94, "symmetry": "A", "area_percent_of_strongest": 13, "kinetic_energy_and_motion": "Se 39%, Zn 28%, Ga 22%"}, {"frequency_cm-1": 102, "symmetry": "A", "area_percent_of_strongest": 2, "kinetic_energy_and_motion": "Zn 49%, Ga 29%"}, {"frequency_cm-1": 120, "symmetry": "A", "area_percent_of_strongest": 11, "kinetic_energy_and_motion": "Ga 45%, Se 36%"}, {"frequency_cm-1": 121, "symmetry": "A", "area_percent_of_strongest": 12, "kinetic_energy_and_motion": "Ga 52%, Se 26%"}, {"frequency_cm-1": 154, "symmetry": "A", "area_percent_of_strongest": 7, "kinetic_energy_and_motion": "Ga 50%, S 33%"}, {"frequency_cm-1": 178, "symmetry": "A", "area_percent_of_strongest": 100, "kinetic_energy_and_motion": "Se 46%, S 31%, Zn 15%"}, {"frequency_cm-1": 205, "symmetry": "A", "area_percent_of_strongest": 35, "kinetic_energy_and_motion": "Se 58%, Zn 19%, S 17%"}, {"frequency_cm-1": 208, "symmetry": "A", "area_percent_of_strongest": 12, "kinetic_energy_and_motion": "Se 45%, Zn 44%"}, {"frequency_cm-1": 229, "symmetry": "A", "area_percent_of_strongest": 3, "kinetic_energy_and_motion": "Se 64%, Ga 27%"}, {"frequency_cm-1": 240, "symmetry": "A", "area_percent_of_strongest": 2, "kinetic_energy_and_motion": "Se 50%, Ga 47%"}, {"frequency_cm-1": 251, "symmetry": "A", "area_percent_of_strongest": 4, "kinetic_energy_and_motion": "Ga 56%, Se 39%"}, {"frequency_cm-1": 252, "symmetry": "A", "area_percent_of_strongest": 4, "kinetic_energy_and_motion": "S 44%, Ga 32%"}, {"frequency_cm-1": 263, "symmetry": "A", "area_percent_of_strongest": 5, "kinetic_energy_and_motion": "S 46%, Ga 28%, Zn 25%; stretches Zn–S"}, {"frequency_cm-1": 313, "symmetry": "A", "area_percent_of_strongest": 8, "kinetic_energy_and_motion": "S 77%, Ga 21%; stretches Ga–S and Zn–S"}, {"frequency_cm-1": 330, "symmetry": "A", "area_percent_of_strongest": 2, "kinetic_energy_and_motion": "S 75%, Ga 22%; stretches Ga–S"}, {"frequency_cm-1": 342, "symmetry": "A", "area_percent_of_strongest": 2, "kinetic_energy_and_motion": "S 82%, Ga 18%; stretches Ga–S"}, {"frequency_cm-1": 347, "symmetry": "A", "area_percent_of_strongest": 2, "kinetic_energy_and_motion": "S 85%; stretches Ga–S"}], "optical_modes_by_where_symmetry_allows_them": {"Raman and infrared": "18A"}, "mean_electronic_permittivity": 6.11}, "structure": {"cell": {"a": 5.427, "b": 5.458, "c": 6.532, "alpha": 113.81, "beta": 114.32, "gamma": 90.05}, "sites": [["Zn", "1a", 0, 0, 0], ["Ga", "1a", 0.2604, 0.7597, 0.4988], ["Ga", "1a", 0.4989, 0.518, 0.9976], ["Se", "1a", 0.1065, 0.1421, 0.7287], ["Se", "1a", 0.8692, 0.3859, 0.269], ["S", "1a", 0.3841, 0.8827, 0.2522], ["S", "1a", 0.6221, 0.63, 0.745]], "relaxed_in": "r²SCAN", "starting_structure": "a calculated one from the Open Quantum Materials Database"}, "ground_state": {"method": "r²SCAN", "program": "dft", "energy_above_hull_meV_per_atom": 5, "magnetic_order": "none"}, "notes_on_the_results": {"notes": ["In the vibration at 178 cm⁻¹, with the largest move of an atom taken as 0.1 Å, the first-order changes of length include +0.01 to +0.02 Å for Ga–S (2.29 to 2.30 Å long), +0.02 to +0.04 Å for Ga–Se (2.41 Å long) and +0.08 to +0.10 Å for Zn–Se (2.46 Å long).", "For the three strongest lines, the sites with at least 15% of the kinetic energy are: Se2 (24%), Se1 (21%), S2 (16%), Zn (15%) and S1 (15%) in the A line at 178 cm⁻¹; Se2 (39%), Se1 (20%) and Zn (19%) in the A line at 205 cm⁻¹; Zn (28%), Se2 (20%), Se1 (19%) and Ga1 (16%) in the A line at 94 cm⁻¹. An element's sites are numbered in the structure's order.", "With a least direct gap of only 2.36 eV in r²SCAN, the Raman strengths are rough, and in our test a gap of 1.2 eV gave ZnO the wrong strongest line. They grow fast as a gap narrows, so any error in the gap shows in them, and a laser of 2.33 eV that is near the real gap, or above it, gives other strengths, by resonance.", "Polar modes are given at their transverse frequencies, with only the Raman area that is scattered within about 15 cm⁻¹ of those. Their longitudinal and oblique waves scatter at other frequencies, up to 378 cm⁻¹, and are left out of the lines, the total and the shares."]}, "run_times": {"this_property": ["r²SCAN DFPT Γ-point phonons, permittivity and Born charges with their ground state (7 atoms, 100 k-points, further k-points of its own for the field's response): 67 s on 16 vCPUs (AMD EPYC).", "r²SCAN DFPT Raman tensors and χ⁽²⁾ with their ground state (7 atoms, 100 k-points, 294-point k-mesh for the density and further k-points of its own for the field's response): 6.2 min on 16 vCPUs (Intel Xeon).", "Together these used 2.0 vCPU-hours."]}}